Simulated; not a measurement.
{"formula": "MgZr3", "space_group": "I4/mmm", "property": "orbital make-up of the electronic states", "method": {"name": "r²SCAN, with Löwdin's projections of the states", "program": "our DFT code", "known_error": "In our tests on 61 crystals, our DFT code and VASP agreed within 0.05 eV on a centre and 1 point on a share nine times in ten, but another choice of orbitals often changes a share by 10 to 60% of itself, and typically moves a centre by 0.1 eV, or by 0.3 for an early metal's d and 0.7 for a metal's p."}, "notes": ["Our DFT code projects the states on free atoms' orbitals, made orthogonal by Löwdin's method, and our own script averages over energy, so counts and shares are approximate.", "A shell's centre is the mean energy of the middle 80% of its filled states, over all its element's atoms, and its marks are the means around their 10% and 90% points. Its count includes its share of the bonds, so a formally empty shell has one too.", "Energies are from the Fermi level, and states are counted down to −17 eV. A shell may have gaps between its marks, so its centre is a mean and needn't be a level. Weight in a distant band can pull a mark far out, and the centre too.", "Densities of states are of both spins, and are converged to about 5%, except beside narrow peaks and in dips. Those at the Fermi level are averaged over about 0.1 eV, so beside a steep edge they take in its tail.", "The rest of the states lies in shells that aren't named, such as most elements' outer s, or in no orbital, as between the atoms. Most metals' empty p shells aren't projected on, so their neighbours' counts and shares take in part of that weight."], "caution": "The crystal's structure or ground state is in some doubt; see the notes after the results.", "structure": {"cell": {"a": 4.464, "c": 18.032}, "sites": [["Mg", "4e", 0, 0, 0.1246], ["Zr", "4c", 0, 0.5, 0], ["Zr", "4d", 0, 0.5, 0.25], ["Zr", "4e", 0, 0, 0.3753]], "relaxed_in": "r²SCAN", "starting_structure": "a calculated one from the Alexandria database"}, "values": {"filled_shells": {"Zr 4d": {"electrons_per_atom": 3.3, "centre_eV": -1.21, "lower_mark_eV": -2.7, "upper_mark_eV": -0.3}}, "states_at_the_fermi_level_per_eV_per_atom": 0.79, "mean_states_per_eV_per_atom_in_ranges_from_the_fermi_level": {"−1.5 to 0 eV": 1.26, "−0.3 to 0 eV": 1.04, "0 to 0.3 eV": 0.88, "0 to 1.5 eV": 0.98}, "shares_at_the_fermi_level_percent": {"Zr 4d": 77, "the rest": 23}, "states_at_the_fermi_level_per_eV_per_atom_of_its_element": {"Zr 4d": 0.81}}, "ground_state": {"method": "r²SCAN", "program": "our DFT code", "energy_above_hull_meV_per_atom": 51, "magnetic_order": "none"}, "notes_on_the_results": {"notes": ["Within 1.5 eV of the Fermi level the density of states, per eV and atom and averaged over about 0.1 eV, is highest (1.55) at −0.85 eV. It stays above half of that from −1.53 to +0.33 eV, which reaches beyond those 1.5 eV. Within 1.5 eV of the Fermi level it is lowest (0.61) at the upper end of that range.", "The remaining notes are on the crystal's structure and ground state.", "Another structure of this formula, one from Alexandria in space group P4/mmm, lies 16 meV per atom below the crystal."]}, "run_times": {"this_property": ["Our DFT code, r²SCAN single point with density of states (8 atoms, 8×8×8 k-mesh, 15×15×15 k-mesh for the density of states): 21 s on 16 vCPUs (Intel Xeon)."]}}